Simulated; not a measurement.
{"formula": "Na2PdSnF8", "space_group": "P-1", "property": "Mössbauer parameters", "of": {"nucleus": "119Sn"}, "method": {"name": "r²SCAN", "program": "dft", "known_error": "In our tests its isomer shifts missed 27 measured ones by 0.12 mm/s on average, and its splittings were typically a quarter off, and too large for tin(II)."}, "notes": ["The parameters are for atoms at rest. Velocities are for the γ ray of 23.87 keV. The splitting has the sign of eQVzz, for the excited level's tabulated quadrupole moment Q of −132 mb (Stone, IAEA, INDC(NDS)-0833, 2021).", "The isomer shift is against CaSnO₃ or SnO₂, from the density at the nucleus by a straight line that is fitted to the measured shifts of 27 sites. How well it ranks similar crystals hasn't been tested.", "Spin–orbit coupling is left out, which can move the gradients at and beside Sn. In our tests it moved some heavy elements' by next to nothing, and Bi's in Bi₂Se₃ by over half.", "The remaining notes are on the crystal's structure and ground state.", "In our tests on compounds of Rh, Ir, Pd, Pt or Au with oxygen or a halogen, the gap in r²SCAN was typically 30 to 50% narrower than HSE06's, which may itself be too wide."], "values": {"sites": {"Sn": {"isomer_shift_mm_per_s": -0.24, "quadrupole_splitting_mm_per_s": -1.18, "Vzz_1e21_V_per_m2": 14.0, "asymmetry": 0.35, "Vzz_axis": "towards a neighbouring F"}}}, "structure": {"cell": {"a": 4.934, "b": 4.993, "c": 6.989, "alpha": 85.09, "beta": 86.94, "gamma": 85.91}, "sites": [["Na", "2i", 0.4743, 0.4857, 0.7554], ["Pd", "1a", 0, 0, 0], ["Sn", "1b", 0, 0, 0.5], ["F", "2i", 0.1353, 0.1607, 0.7341], ["F", "2i", 0.1603, 0.2721, 0.3235], ["F", "2i", 0.3028, 0.7285, 0.9962], ["F", "2i", 0.3311, 0.7601, 0.4867]], "relaxed_in": "r²SCAN", "starting_structure": "a calculated one from the Alexandria database"}, "ground_state": {"method": "r²SCAN", "program": "dft", "energy_above_hull_meV_per_atom": 57, "magnetic_order": "none"}, "notes_on_the_results": {"notes": ["By Löwdin's projections, Sn's valence shell holds 0.72 s and 1.21 p electrons, of which the p orbital along the axis of Vzz holds 0.40 electrons, and the two across it 0.41 each on average. These counts move charge from anions to cations, so they compare only between sites with like neighbours, and to about 0.03 electron. In our tests an imbalance of under 0.2 electron followed the gradient poorly. In a few test crystals an s electron was worth about +3.6 mm/s of shift, and a p electron −0.4."]}, "run_times": {"this_property": ["r²SCAN single point with electric field gradients (12 atoms, 240 k-points): 4 s on 16 vCPUs (AMD EPYC).", "r²SCAN single point (12 atoms, 240 k-points): 15 s on 16 vCPUs (Intel Xeon).", "Together these used 5.1 vCPU-minutes."]}}